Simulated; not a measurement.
{"formula": "La3TiO4Cl5", "space_group": "Pnma", "property": "Bader charges", "method": {"name": "r²SCAN, with Bader's analysis of the density", "program": "our DFT code", "known_error": "In our tests on over 100 crystals, our DFT code's and VASP's mean charges of an element differed by 0.01 e in the median, and by about 0.3 e at most, in perchlorates, where our DFT code's match a calculation with all the electrons."}, "notes": ["Sites are numbered by element in the order of the structure's list, and are given only where an element's atoms differ by 0.05 e or more.", "A Bader charge is not an oxidation state: in a salt it's usually smaller, and in an alloy it also counts how the atoms share the space.", "Our own script averages the atoms' charges, and gives any maximum of the density on a bond between two like atoms of a non-metal or metalloid to those atoms.", "The remaining notes are on the crystal's structure and ground state.", "The gap in r²SCAN is typically 20 to 30% too narrow, by our tests."], "structure": {"cell": {"a": 16.876, "b": 4.066, "c": 14.737}, "sites": [["La", "4c", 0.1204, 0.25, 0.0796], ["La", "4c", 0.1304, 0.25, 0.7383], ["La", "4c", 0.3794, 0.25, 0.9149], ["Ti", "4c", 0.2915, 0.25, 0.4098], ["O", "4c", 0.1828, 0.25, 0.409], ["O", "4c", 0.2083, 0.25, 0.9075], ["O", "4c", 0.3448, 0.25, 0.3012], ["O", "4c", 0.3477, 0.25, 0.5164], ["Cl", "4c", 0.0167, 0.25, 0.9034], ["Cl", "4c", 0.0206, 0.25, 0.2852], ["Cl", "4c", 0.0552, 0.25, 0.5551], ["Cl", "4c", 0.2975, 0.25, 0.0995], ["Cl", "4c", 0.3202, 0.25, 0.7244]], "relaxed_in": "r²SCAN", "starting_structure": "a calculated one from the Materials Project"}, "values": {"mean_charges_e": {"La": 2.18, "Ti": 2.3, "O": -1.26, "Cl": -0.76}, "charges_of_unlike_sites_e": {"O1": -1.24, "O2": -1.3, "O3": -1.25, "O4": -1.25}, "mean_basin_volumes_Å3": {"La": 19.4, "Ti": 7.6, "O": 13.7, "Cl": 26.5}}, "ground_state": {"method": "r²SCAN", "program": "our DFT code", "energy_above_hull_meV_per_atom": 0, "magnetic_order": "none"}, "run_times": {"this_property": ["Our DFT code, r²SCAN single point with Bader charges (52 atoms, 60 k-points): 47 s on 16 vCPUs (AMD EPYC)."]}}